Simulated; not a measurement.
{"formula": "K4Nb2S11", "space_group": "Pca2_1", "property": "a calculation that gave no result", "of": "the band gap as a Kohn–Sham gap plus an explicit derivative discontinuity", "method": {"name": "the GLLB-SC potential, starting from the crystal as relaxed in r²SCAN+rVV10", "program": "GPAW 26.7.0", "in_general": "Kuisma and colleagues' potential (2010) models exact exchange, and jumps when an electron is added. It runs self-consistently on the ground state's structure, in any antiferromagnetic order, without spin–orbit coupling. Against measured gaps (Tran and Blaha's list, 2017), at measured cells, ours err by 0.35 eV without bias for 29 common s–p semiconductors. They average 0.8 eV too high for 19 wide-gap insulators, and 0.9 too low for four copper(I) compounds. GPAW gives the levels and the discontinuity, and our own scripts find the band edges. Any check in JDFTx uses pseudopotentials from an atomic solver of our own, since it can't read GPAW's files."}, "notes": ["Its times may leave out other runs that it had begun."], "structure": {"cell": {"a": 13.093, "b": 7.417, "c": 17.83}, "sites": [["K", "4a", 0.038, 0.2102, 0], ["K", "4a", 0.0853, 0.1824, 0.2973], ["K", "4a", 0.2121, 0.8024, 0.1504], ["K", "4a", 0.226, 0.6494, 0.8983], ["Nb", "4a", 0.0635, 0.259, 0.7453], ["Nb", "4a", 0.1211, 0.2046, 0.5562], ["S", "4a", 0.0192, 0.4737, 0.6432], ["S", "4a", 0.0221, 0.0237, 0.6498], ["S", "4a", 0.0478, 0.7609, 1.0016], ["S", "4a", 0.0608, 0.4025, 0.4502], ["S", "4a", 0.0836, 0.7463, 0.309], ["S", "4a", 0.1023, 0.5817, 0.7313], ["S", "4a", 0.1636, 0.0113, 0.8003], ["S", "4a", 0.184, 0.2559, 0.8538], ["S", "4a", 0.1904, 0.9745, 0.493], ["S", "4a", 0.2355, 0.415, 0.0725], ["S", "4a", 0.2473, 0.2347, 0.6604]], "relaxed_in": "r²SCAN+rVV10", "starting_structure": "a measured one from the Crystallography Open Database"}, "notes_on_the_results": {"notes": ["It was stopped before it finished."]}, "run_times": {"this_calculation": ["GPAW, GLLB-SC ground state and band-edge search, unfinished (68 atoms, 6 k-points): 15 h on 32 vCPUs (Intel Xeon)."]}}